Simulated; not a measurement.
{"formula": "TlTiVCl6", "space_group": "C2/c", "property": "band gap", "method": {"name": "HSE06, without phonons or spin–orbit coupling, but for the values that name the coupling", "program": "dft", "known_error": "In our tests on 44 magnetic insulators of 3d metals, HSE06 missed the measured gap, mostly an edge of absorption, by 0.7 eV on average, and was usually too wide."}, "notes": ["Whether the gap is direct is judged in the zone of the magnetic cell, which is twice as large as the crystal's primitive cell and folds its bands.", "HSE06 can hold up moments and open a false gap in a compound that is really a metal, as many with one d electron or a mixed valence are.", "That is with the moments along c, and is only an estimate, since a magnet's band edges may be other states in the two methods.", "The remaining notes are on the crystal's structure and ground state.", "The crystal's structure is within 0.1 Å of space group P-31c.", "r²SCAN+U+rVV10 can choose the wrong magnetic order, or give one to a crystal that really has none.", "With a U, an order of the d orbitals can distort a crystal far more than it really does."], "structure": {"cell": {"a": 6.391, "b": 11.062, "c": 13.928, "beta": 90.04}, "sites": [["Tl", "4a", 0, 0, 0], ["Ti", "4e", 0, 0.3342, 0.25], ["V", "4e", 0, 0.6686, 0.25], ["Cl", "8f", 0.1322, 0.4985, 0.35], ["Cl", "8f", 0.1786, 0.1865, 0.3497], ["Cl", "8f", 0.188, 0.1831, 0.8517]], "relaxed_in": "r²SCAN+U+rVV10 (U = 1.4 eV on Ti and 1 eV on V)", "starting_structure": "a calculated one from the Alexandria database"}, "values": {"band_gap_eV": 2.23, "gap_type": "indirect, but nearly direct", "least_direct_gap_eV": 2.25, "band_gap_with_spin_orbit_eV": 2.22, "sizes_of_the_largest_moments_within_atomic_spheres_μB": {"V": 2.49, "Ti": 0.84}}, "ground_state": {"method": "r²SCAN+U+rVV10", "program": "dft", "energy_above_hull_meV_per_atom": 28, "band_gap_eV": 1.23, "band_gap_with_spin_orbit_eV": 1.22, "magnetic_order": "antiferromagnetic"}, "notes_on_the_results": {"notes": ["The gap with spin–orbit coupling is HSE06's, less the 0.01 eV that the coupling takes from the gap in r²SCAN+U+rVV10 on this structure.", "The remaining notes are on the crystal's structure and ground state.", "The crystal's relaxation began in space group P-31c with 18 atoms in the primitive cell, and didn't keep that symmetry."]}, "run_times": {"this_property": ["HSE06 single point with band energies (36 atoms, 6 k-points, bands at 7 k-points, spin-polarised): 3.7 min on 32 vCPUs (Intel Xeon)."]}}